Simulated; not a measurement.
{"formula": "CdIBr2", "space_group": "P-1", "property": "electric field gradients and quadrupole couplings", "method": {"name": "r²SCAN+rVV10", "program": "dft", "known_error": "In our tests on 74 crystals, 83 quadrupole couplings of various elements lay typically 10% from the measured ones, and within 25% four times in five, though small ones can be far off."}, "notes": ["The gradients are for atoms at rest. Vzz is the tensor's principal value of largest size. A coupling is the size of eQVzz/h, for the isotope's tabulated quadrupole moment Q (Stone, IAEA, INDC(NDS)-0833, 2021). A site's number counts its element's sites in the structure's order.", "Spin–orbit coupling is left out, which can move the gradients at and beside I. In our tests it moved some heavy elements' by next to nothing, and Bi's in Bi₂Se₃ by over half."], "caution": "Some of these results are doubtful; see the notes after them.", "values": {"sites": {"Cd": {"Vzz_1e21_V_per_m2": -2.26, "asymmetry": 0.82}, "I": {"Vzz_1e21_V_per_m2": 145, "asymmetry": 0.02, "isotope": "127I", "quadrupole_coupling_size_MHz": 2404, "highest_NQR_line_MHz": 721}, "Br1": {"Vzz_1e21_V_per_m2": -4.43, "asymmetry": 0.19, "Vzz_axis": "at 83° to its shortest bond (to Cd)", "isotope": "79Br", "quadrupole_coupling_size_MHz": 33.1, "highest_NQR_line_MHz": 16.7}, "Br2": {"Vzz_1e21_V_per_m2": -5.1, "asymmetry": 0.09, "Vzz_axis": "at 74° to its shortest bond (to Cd)", "isotope": "79Br", "quadrupole_coupling_size_MHz": 38.1, "highest_NQR_line_MHz": 19.1}}}, "structure": {"cell": {"a": 4.072, "b": 6.729, "c": 10.227, "alpha": 97.69, "beta": 95.62, "gamma": 90.03}, "sites": [["Cd", "2i", 0.2484, 0.2499, 0.001], ["I", "2i", 0.1089, 0.8159, 0.515], ["Br", "2i", 0.214, 0.5513, 0.8433], ["Br", "2i", 0.2899, 0.9451, 0.1545]], "relaxed_in": "r²SCAN+rVV10", "starting_structure": "a calculated one from the Alexandria database"}, "ground_state": {"method": "r²SCAN+rVV10", "program": "dft", "energy_above_hull_meV_per_atom": 60, "magnetic_order": "none"}, "notes_on_the_results": {"notes": ["By Löwdin's projections, Br1's p orbital along the axis of Vzz holds 1.89 electrons, and the two across it 1.86 each on average; Br2's p orbital along the axis of Vzz holds 1.89 electrons, and the two across it 1.86 each on average. These counts move charge from anions to cations, so they compare only between sites with like neighbours, and to about 0.03 electron. In our tests an imbalance of under 0.2 electron followed the gradient poorly.", "Where the asymmetry is near 1, Vzz's sign and axis say little.", "The remaining notes are on the crystal's structure and ground state.", "At its size, the gap in r²SCAN+rVV10 is typically 20 to 40% too narrow, by our tests, and can be under half the real one."]}, "run_times": {"this_property": ["r²SCAN+rVV10 single point with electric field gradients (8 atoms, 144 k-points): 11 s on 16 vCPUs (Intel Xeon).", "r²SCAN+rVV10 single point (8 atoms, 144 k-points): 23 s on 16 vCPUs (Intel Xeon).", "Together these used 9.1 vCPU-minutes."]}}